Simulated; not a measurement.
{"formula": "CsPbCl3", "space_group": "Pm-3m", "property": "relaxed structure and ground state", "method": {"name": "LAK", "program": "VASP 6.6.1", "in_general": "The crystal is relaxed with density functional theory in VASP, a plane-wave PAW code, using LAK, a meta-GGA functional, with spin. DFT starts from a learned potential's guess (PET-MAD or PET-OMat) where that lies near the starting structure, and from the starting structure too where the guess goes far. A few collinear magnetic orders are tried wherever a moment survives, and the relaxation keeps the starting symmetry unless such an order lowers it. All this is at 0 K, for perfectly ordered crystals, without zero-point energy, spin–orbit coupling, a Hubbard U or long-range dispersion forces. VASP gives the energies, forces and stresses, and our own optimiser moves the atoms and the cell, with the stress corrected for the finite cutoff.", "caveats": ["Spin–orbit coupling, which is left out, may narrow this gap. In our tests on 186 insulators with lead, pooled over methods from PBE and r²SCAN to hybrids and G₀W₀, it took 0.3 eV off the gap in the median, and up to 1.4."]}, "values": {"volume_Å3_per_atom": 37.33, "density_g_per_cm3": 3.97, "formation_energy_eV_per_atom": -1.874, "band_gap_eV": 2.83, "least_direct_gap_eV": 2.83, "magnetic_order": "none"}, "structure": {"cell": {"a": 5.715}, "sites": [["Cs", "1a", 0, 0, 0], ["Pb", "1b", 0.5, 0.5, 0.5], ["Cl", "3c", 0, 0.5, 0.5]], "relaxed_in": "LAK", "starting_structure": "a calculated one from the Materials Project", "before_relaxation": {"space_group": "Pm-3m", "cell": {"a": 5.68}, "sites": [["Cs", "1a", 0, 0, 0], ["Pb", "1b", 0.5, 0.5, 0.5], ["Cl", "3c", 0, 0.5, 0.5]]}}, "notes_on_the_results": {"notes": ["Relaxed CsPbCl₃: space group Pm-3m, 5 atoms in the primitive cell, 37.33 Å³ per atom, 3.97 g/cm³", "Neighbours: Cs has 12 Cl at 4.04 Å [CsCl₁₂ cuboctahedron]. Pb has 6 Cl at 2.86 Å [PbCl₆ octahedron]. Cl has 2 Pb at 2.86 Å (180° apart) and 4 Cs at 4.04 Å.", "Formation energy: −1.874 eV per atom, from bcc Cs (space group Im-3m), fcc Pb (space group Fm-3m) and Cl₂ molecules.", "Magnetism: no moments survive from a start with parallel spins.", "Band gap (LAK): 2.83 eV, direct, at R. Spin–orbit coupling, which is left out, may narrow this gap. In our tests on 186 insulators with lead, pooled over methods from PBE and r²SCAN to hybrids and G₀W₀, it took 0.3 eV off the gap in the median, and up to 1.4."]}, "run_times": {"this_calculation": ["VASP, LAK single point (5 atoms, 32 k-points, spin-polarised, light settings): 54 s on 4 vCPUs (AMD EPYC).", "The learned potential PET-OMat, finite-difference Hessian to precondition DFT's relaxation, 2 runs (5 atoms): 9 to 10 s each on 4 vCPUs (AMD EPYC).", "VASP, LAK relaxation, 2 runs (5 atoms, 3 steps): 87 s (32 k-points) and 2.0 min (108 k-points) on 4 vCPUs (AMD EPYC).", "VASP, LAK single point with band energies (5 atoms, 54 k-points, bands at 51 k-points): 2.4 min on 4 vCPUs (AMD EPYC).", "Together these used 28 vCPU-minutes."]}}